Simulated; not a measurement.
{"formula": "BaSeO3", "space_group": "Pnma", "property": "elastic stiffness", "method": {"name": "r²SCAN, from the stresses under strains of about 1% with the atoms relaxed, at 0 K", "program": "dft", "known_error": "In our tests of r²SCAN on semiconductors and insulators without moments, the bulk modulus was typically 6% from the measured one (167 crystals), and the shear modulus 4%, mostly too high (57)."}, "notes": ["The constants are the independent ones, in Voigt's notation, with x along a and y in the plane of a and b.", "The first three moduli are a polycrystal's, as Hill's means of Reuss's and Voigt's bounds, and they give the sound speeds and the Debye temperature. The hydrostatic bulk modulus is a single crystal's, in the limit of zero pressure. The minimum conductivity is Cahill's estimate of what vibrations alone would carry in the same solid fully disordered, at high temperature, and isn't the crystal's.", "An elastically stable crystal can still have unstable vibrations.", "The remaining notes are on the crystal's structure and ground state.", "The gap in r²SCAN is typically 20 to 30% too narrow, by our tests."], "structure": {"cell": {"a": 13.129, "b": 5.657, "c": 4.711}, "sites": [["Ba", "4c", 0.1461, 0.25, 0.0324], ["Se", "4c", 0.419, 0.25, 0.9977], ["O", "4c", 0.4408, 0.25, 0.6417], ["O", "8d", 0.1616, 0.5169, 0.5361]], "relaxed_in": "r²SCAN", "starting_structure": "a calculated one from the Alexandria database"}, "values": {"bulk_modulus_GPa": 49.1, "shear_modulus_GPa": 26.1, "young_modulus_GPa": 66.6, "poisson_ratio": 0.27, "elastically_stable": true, "elastic_constants_GPa": {"C11": 77.8, "C12": 21.3, "C13": 25.1, "C22": 94.2, "C23": 45.0, "C33": 94.5, "C44": 35.0, "C55": 23.1, "C66": 18.3}, "density_g_per_cm3": 5.02, "hydrostatic_bulk_modulus_GPa": 48.3, "bulk_modulus_bounds_GPa": [48.3, 49.9], "shear_modulus_bounds_GPa": [25.3, 27.0], "universal_anisotropy_index": 0.36, "bulk_over_shear_modulus": 1.88, "young_moduli_along_x_y_z_GPa": [69.9, 71.5, 70.0], "linear_compressibilities_along_x_y_z_per_TPa": [9.54, 5.97, 5.2], "longitudinal_sound_speed_km_per_s": 4.09, "transverse_sound_speed_km_per_s": 2.28, "mean_sound_speed_km_per_s": 2.54, "debye_temperature_K": 291, "minimum_lattice_thermal_conductivity_W_per_m_K": 0.71}, "ground_state": {"method": "r²SCAN", "program": "dft", "energy_above_hull_meV_per_atom": 0, "magnetic_order": "none"}, "run_times": {"this_property": ["r²SCAN relaxation in a fixed cell for the elastic constants, 7 runs (20 atoms, 60 k-points): from 11 s (2 steps) to 19 s (6 steps) on 16 vCPUs (AMD EPYC), summing to 1.9 min."]}}